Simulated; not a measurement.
{"formula": "Al2O3", "space_group": "Pbcn", "property": "point defect", "of": {"defect": "interstitial Li"}, "method": {"name": "HSE06 supercell at one k-point, with the atoms held where r²SCAN left them after a search in PBEsol, and corrected for its size", "program": "VASP 6.6.1, with our DFT code for the band gap and the permittivities, and pydefect 0.10.1 for the correction", "known_error": "This sort of defect wasn't checked systematically, but donors' levels deeper than 0.1 eV were 0.3 eV from measured ones on average, and anion vacancies' 0.5 eV."}, "notes": ["Charges from +1 to −1 were calculated, in a supercell of 80 atoms whose images lie 9.6 Å apart. There, at one mean-value k-point, away from Γ, VASP relaxed nine defect structures with PBEsol, and then, with r²SCAN, the best at each charge that the defect held. A relaxation stops, often at its first step in the second functional, once it is predicted to gain under 4 meV more in the first or 8 meV in the second, and that gain is counted. One that runs out of steps may have up to 50 meV left. The size correction (after Kumagai and Oba) uses a static permittivity of 9.9 to 13.8 by axis.", "Only its likeliest places were calculated, so a lower one may have been missed. Only the nearest neighbours are listed, so longer bonds may be left out.", "The remaining notes are on the crystal's structure and ground state.", "The gap in r²SCAN is typically 20 to 30% too narrow, by our tests."], "caution": "Some of these results are doubtful; see the notes after them.", "values": {"host_band_gap_eV": 7.49, "stable_charges": [1, 0], "further_charges_may_be_stable": true, "transition_levels": [{"charges": "+1/0", "above_valence_band_eV": null, "below_conduction_band_eV": null}]}, "structure": {"cell": {"a": 7.018, "b": 4.798, "c": 4.939}, "sites": [["Al", "8d", 0.1093, 0.2479, 0.031], ["O", "4c", 0, 0.9501, 0.25], ["O", "8d", 0.1541, 0.393, 0.3981]], "relaxed_in": "r²SCAN", "starting_structure": "a calculated one from the Materials Project"}, "ground_state": {"method": "r²SCAN", "program": "our DFT code", "energy_above_hull_meV_per_atom": 101, "magnetic_order": "none"}, "notes_on_the_results": {"notes": ["VASP then ran HSE06 on two of the defect's structures and on the perfect cell, with the atoms held. Those are the states that were stable in r²SCAN or might become so, and the hybrid hasn't tested any other charge. The valence-band top is the perfect cell's highest level, moved by r²SCAN's step from its k-point to the true top, and the gap of 7.5 eV is HSE06's by our DFT code.", "As the Fermi level rises through the gap, the defect's charge goes from +1 to 0. (+1/0) isn't settled: at a charge of 0, the study in r²SCAN, with self-interaction taken out, traps its electron, and the hybrid binds it less than that study does, and by under 0.6 eV if at all, on a structure from that study. It isn't known whether the defect can turn negative.", "Counting from the valence-band top, the study from r²SCAN's energies, in the same gap, has (+1/0) at 6.55 eV. That study's energy at a charge of 0 isn't plain r²SCAN's, whose self-interaction tends to spread a carrier. The trapped electron's energy is taken from its orbital, as calculated in the same structure without that carrier. Not all of that study's levels are settled.", "At a charge of +1, it has 4 O at 1.65 to 1.83 Å and 1 Al at 1.99 Å.", "With self-interaction taken out, the study in r²SCAN traps an electron 0.94 eV from the conduction-band bottom, at a charge of 0. Methods can differ by half an eV or more on such a carrier, even on one structure.", "These further numbers aren't settled. A state at a charge of 0 isn't counted, since a carrier is bound less than in r²SCAN with its self-interaction taken out. If it is counted, then by HSE06's own states, at +1 and 0, (+1/0) lies 0.19 eV below the conduction-band bottom.", "No starting structure put a second electron into the first one's distortion, so a state with two may lie lower than any here, which would deepen its level or add one.", "HSE06 often makes so wide a gap too narrow, by a few tenths of an eV or, in the widest, by over 2 eV, so levels may lie further from one edge or both than is given, and one just inside the true gap may be missed.", "The remaining notes are on the crystal's structure and ground state.", "The crystal lies 101 meV per atom above another structure of this formula, a measured one (COD 2300448) in space group R-3c."]}, "run_times": {"this_property": ["Our DFT code, r²SCAN single point (20 atoms, 72 k-points): 9 s on 4 vCPUs (Intel Xeon Platinum 8375C).", "Our DFT code, HSE06 single point (20 atoms, 32 k-points): 9 s on 16 vCPUs (AMD EPYC).", "Our DFT code, r²SCAN single point with band energies (20 atoms, 96 k-points, bands at 4 k-points): 6 s on 16 vCPUs (AMD EPYC).", "Our DFT code, r²SCAN DFPT Γ-point phonons, permittivity and Born charges with their ground state (20 atoms, 72 k-points, further k-points of its own for the field's response): 20 s on 16 vCPUs (AMD EPYC).", "pydefect, finite-size charge corrections, 18 runs: 2 to 3 s each on 4 vCPUs (AMD EPYC), summing to 50 s.", "Its runs, timed or not, include those on the perfect crystal, and the semilocal search for the defect's structures."]}}